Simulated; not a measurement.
{"formula": "K5AgO2Te", "space_group": "P4/mmm", "property": "band gap", "method": {"name": "HSE06, without phonons or spin–orbit coupling, but for the values that name the coupling", "program": "dft", "known_error": "In our tests on 80 compounds of Cu or Ag, HSE06 missed the measured gap by 0.35 eV on average, and was usually too narrow."}, "notes": ["The change that spin–orbit coupling makes to the gap is from HSE06 made self-consistent with it."], "values": {"band_gap_eV": 2.64, "gap_type": "indirect", "valence_top_at": "Z", "conduction_bottom_at": "X", "least_direct_gap_eV": 2.83, "least_direct_gap_at": "X", "band_gap_with_spin_orbit_eV": 2.49, "least_direct_gap_with_spin_orbit_eV": 2.66}, "structure": {"cell": {"a": 5.326, "c": 9.283}, "sites": [["K", "1a", 0, 0, 0], ["K", "4i", 0, 0.5, 0.257], ["Ag", "1b", 0, 0, 0.5], ["O", "2g", 0, 0, 0.2841], ["Te", "1c", 0.5, 0.5, 0]], "relaxed_in": "r²SCAN+rVV10", "starting_structure": "a calculated one from the Alexandria database"}, "ground_state": {"method": "r²SCAN+rVV10", "program": "dft", "energy_above_hull_meV_per_atom": 3, "band_gap_eV": 1.62, "band_gap_with_spin_orbit_eV": 1.57, "magnetic_order": "none"}, "run_times": {"this_property": ["HSE06 single point with band energies, 2 runs (9 atoms): 8 s (18 k-points, bands at 2 k-points) and 65 s (75 k-points, bands at 4 k-points) on 16 vCPUs (Intel Xeon).", "HSE06+SOC single point with band energies (9 atoms, 18 k-points, bands at 2 k-points): 65 s on 16 vCPUs (Intel Xeon).", "Together these used 37 vCPU-minutes."]}}